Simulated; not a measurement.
{"material": "amorphous SiO₂/largely crystalline HfO₂ with an oxide layer of 50% Ce and 50% Po", "family": "dipole layers between amorphous silica and largely crystalline hafnia", "design": {"dopant": "Ce", "codopant": "Po", "share": 50}, "added_cations_1e14_per_cm2": {"Ce": 3.63, "Po": 3.63}, "method": "Learned potentials made this structure. NEP89 quenched the two films, and PET-MAD relaxed them, and then, with every mass set to 25 u, melted the middle of the stack at 5000 K, held it at 3200 K for 4.5 ps, cooled it to 1400 K in 9 ps and then to 100 K, and relaxed it. r²SCAN at 500 eV (PAW, Γ point, dipole correction) then relaxed it for up to 12 steps, towards 0.12 eV/Å. Atoms tagged 0 stayed where the potentials put them, and those tagged 2 moved as one body. The undoped stacks' and crystalline oxides' values were calculated beforehand in the DFT code, with the same PAW files. A threshold shift is the vacuum step of a blank, which is the same stack with a layer of HfO₂, less this stack's.", "check_against_measurements": "This method missed its check: for six elements, differences between mean shifts were 0.32 V off, where 0.25 was allowed and predicting no change gives 0.44. That supports a large change's direction, and not its size. The other quantities are unchecked. No measured shift was compared for Ce. No measured shift was compared for Po.", "limits": "There is no silicon channel, gate metal or fixed charge, and the layer was put at the interface by hand. The potentials have no explicit long-range electrostatics. PET-MAD's energies favour large dipoles more than r²SCAN's do, so it probably exaggerates differences between layers. The slab's free faces can set its gap. The melt's height is fixed by an assumed volume for each oxide, which the added thickness mostly repeats.", "note": "This is one small glass. Its step scatters from glass to glass by 0.6 to 1.2 V, depending on the layer, so only the mean of many is a prediction. A state's shares are as the DFT code divides it among the atoms, and another division would give other shares.", "zero_of_the_shifts": "The blank only adds HfO₂ to HfO₂, which should shift nothing, yet its vacuum step lies 0.26 ± 0.05 V from that of the stack with no layer, for an unknown cause. So the zero of these shifts is unsure by about that much, and those from the blank were mostly more negative than the measured ones.", "threshold_shift_of_all_cells_V": {"mean": -0.741, "standard_error": 0.06, "cells": 122, "mean_from_the_stack_with_no_layer": -0.474}, "r2SCAN": {"vacuum_step_hafnia_less_silica_eV": -0.976, "slab_gap_eV": 0.92, "highest_filled_state_shares": {"Si": 0.0, "O": 0.91, "Hf": 0.04, "Ce": 0.05, "Po": 0.0}, "lowest_empty_state_shares": {"Si": 0.0, "O": 0.04, "Hf": 0.0, "Ce": 0.96, "Po": 0.0}, "threshold_shift_V": -0.29, "largest_force_left_eV_per_angstrom": 0.319, "dopants": {"Ce": {"effective_coordination_number": 5.31, "oxygen_bond_angstrom": 2.246, "share_of_its_oxygens_on_Si": 0.32, "share_of_its_oxygens_on_Hf": 0.59}, "Po": {"effective_coordination_number": 3.69, "oxygen_bond_angstrom": 2.081, "share_of_its_oxygens_on_Si": 0.44, "share_of_its_oxygens_on_Hf": 0.44}}, "Si_O_Si_bridges": 41, "oxygens_on_one_Si": 14, "O_O_bonds": 0}, "structure_from_the_learned_potentials": {"cell_angstrom": [10.5, 10.5, 30.0], "elements": "Si O Si O O O O O O Si O O Si O O O Si O O O Si O O O Si O O O O O Si O Si Si Si Si Si Si O O O O O Si Si O O O Si O O Si O Si Si O O Si O Si O O O O Si O O O O O Si O O O O Hf O O O O Hf O O Hf O Hf Hf O O O O O Hf O Hf O Hf O Hf Hf Hf O Hf O Hf O Hf O Hf O O Hf O O Hf O Hf O O O O O O Hf Hf Hf Hf O O O O Hf O O O O O O O O O Hf O O O Ce O O O O O O O Ce O Po O Po Po O Ce O Ce O Po O O O", "tags": "110101100111101110000000111110101111000111001001001010011001101110010001122221121222121211112112111212122211222112112211121112211222222211112212111111111111111111111111", "positions_angstrom": [[9.366, 1.206, 11.399], [3.773, 7.92, 14.46], [9.562, 9.841, 6.75], [2.57, 9.522, 18.694], [8.583, 8.67, 6.142], [7.26, 2.096, 16.405], [8.572, 5.71, 12.606], [3.155, 3.699, 8.306], [9.185, 4.072, 6.046], [5.279, 5.645, 13.225], [3.277, 0.21, 10.372], [10.317, 10.383, 11.46], [8.059, 8.03, 9.817], [2.905, 9.26, 8.038], [4.034, 8.2, 10.136], [6.534, 2.699, 10.741], [2.937, 9.297, 9.65], [1.441, 1.63, 7.741], [7.373, 2.01, 6.225], [2.531, 6.176, 7.755], [7.741, 3.559, 6.676], [5.068, 5.57, 8.035], [2.299, 7.861, 5.815], [6.284, 1.317, 8.496], [3.663, 0.623, 11.91], [1.392, 2.995, 10.081], [9.452, 8.833, 9.584], [4.221, 2.167, 11.862], [9.251, 6.604, 18.778], [8.574, 0.166, 7.767], [8.103, 6.423, 13.976], [7.752, 3.458, 8.332], [3.833, 6.93, 11.105], [7.309, 2.285, 9.4], [5.676, 2.792, 12.099], [4.196, 8.876, 15.719], [7.122, 0.737, 7.24], [2.515, 6.272, 6.138], [0.587, 4.054, 7.761], [8.001, 8.014, 13.856], [4.916, 10.19, 12.386], [3.609, 5.606, 10.171], [2.121, 0.061, 5.837], [1.067, 1.28, 6.172], [9.498, 6.177, 11.361], [4.037, 5.784, 5.661], [10.129, 0.573, 5.838], [1.493, 8.826, 10.162], [3.575, 5.255, 8.59], [0.416, 9.106, 7.262], [0.039, 4.987, 11.069], [7.108, 8.424, 6.841], [8.484, 6.479, 10.139], [5.492, 5.781, 6.475], [1.964, 9.177, 6.712], [7.278, 8.744, 11.04], [6.522, 5.931, 14.272], [1.657, 3.068, 8.477], [7.347, 8.009, 8.401], [0.792, 3.597, 11.477], [2.529, 7.092, 12.032], [6.373, 9.893, 6.682], [5.134, 6.827, 12.114], [1.798, 3.889, 12.696], [0.034, 8.92, 10.769], [0.985, 2.749, 5.463], [1.237, 5.369, 5.59], [8.68, 1.587, 9.979], [6.233, 7.219, 6.209], [6.572, 4.59, 6.149], [0.334, 4.105, 6.16], [3.79, 4.279, 20.216], [7.516, 6.728, 20.864], [2.295, 8.142, 22.716], [0.532, 3.209, 24.532], [4.044, 7.029, 23.003], [5.789, 5.622, 22.518], [0.579, 4.448, 19.961], [4.111, 1.576, 20.744], [7.548, 0.402, 24.468], [5.869, 0.222, 20.393], [4.04, 3.213, 24.53], [0.538, 0.4, 24.474], [4.037, 1.778, 23.005], [0.482, 7.156, 16.725], [0.544, 7.026, 23.01], [9.422, 5.42, 20.445], [7.536, 3.212, 24.528], [5.828, 1.55, 18.703], [7.674, 4.274, 20.03], [0.491, 1.461, 20.968], [5.685, 9.498, 15.377], [9.286, 4.362, 24.105], [8.91, 1.664, 18.723], [5.724, 5.266, 20.377], [2.282, 0.366, 22.52], [9.248, 0.511, 20.352], [4.344, 7.899, 17.029], [7.428, 2.984, 18.376], [2.286, 4.361, 24.105], [2.215, 0.253, 20.374], [5.788, 2.893, 22.71], [4.023, 8.156, 19.158], [4.036, 5.653, 24.471], [0.534, 1.775, 23.003], [4.05, 8.461, 24.532], [7.602, 7.994, 19.216], [0.484, 6.788, 20.962], [5.789, 4.363, 24.099], [7.543, 8.462, 24.529], [5.794, 8.146, 22.708], [1.039, 2.224, 17.37], [7.31, 7.56, 16.999], [9.287, 5.622, 22.524], [2.139, 5.623, 20.397], [5.946, 9.304, 18.757], [9.297, 9.614, 24.101], [9.297, 8.143, 22.716], [0.577, 0.295, 16.911], [3.939, 5.362, 14.066], [7.708, 9.535, 20.54], [0.548, 8.458, 24.537], [2.378, 6.921, 18.929], [4.022, 2.715, 18.914], [9.708, 5.596, 16.931], [7.539, 1.778, 22.999], [5.797, 9.611, 24.1], [4.111, 9.557, 20.627], [0.922, 8.604, 14.15], [5.791, 0.369, 22.518], [7.535, 5.654, 24.477], [7.544, 7.029, 23.004], [4.04, 0.402, 24.473], [2.285, 2.89, 22.72], [9.292, 0.368, 22.513], [2.28, 5.617, 22.522], [1.616, 4.932, 15.382], [6.19, 2.114, 13.537], [4.166, 6.767, 20.842], [3.092, 10.032, 15.84], [0.538, 5.65, 24.482], [2.295, 9.611, 24.105], [7.458, 1.541, 20.928], [9.286, 2.896, 22.711], [2.462, 0.598, 12.98], [1.295, 0.008, 14.746], [8.21, 0.947, 12.509], [2.171, 1.731, 19.021], [2.979, 2.993, 17.097], [8.752, 9.354, 18.122], [9.037, 5.813, 15.102], [1.087, 2.214, 15.252], [10.25, 7.599, 11.708], [0.638, 8.586, 18.186], [7.716, 4.799, 17.249], [2.674, 3.464, 14.639], [5.816, 6.678, 18.907], [8.052, 2.132, 14.433], [6.006, 6.02, 16.9], [5.56, 4.107, 18.499], [7.183, 10.19, 16.891], [5.671, 4.357, 12.375], [6.775, 9.504, 12.984], [10.255, 3.76, 17.328], [2.056, 6.856, 14.021], [8.164, 0.17, 14.898], [0.372, 9.674, 20.033], [10.192, 2.483, 11.976]]}, "structure_after_r2SCAN": {"cell_angstrom": [10.5, 10.5, 30.0], "elements": "Si O Si O O O O O O Si O O Si O O O Si O O O Si O O O Si O O O O O Si O Si Si Si Si Si Si O O O O O Si Si O O O Si O O Si O Si Si O O Si O Si O O O O Si O O O O O Si O O O O Hf O O O O Hf O O Hf O Hf Hf O O O O O Hf O Hf O Hf O Hf Hf Hf O Hf O Hf O Hf O Hf O O Hf O O Hf O Hf O O O O O O Hf Hf Hf Hf O O O O Hf O O O O O O O O O Hf O O O Ce O O O O O O O Ce O Po O Po Po O Ce O Ce O Po O O O", "tags": "110101100111101110000000111110101111000111001001001010011001101110010001122221121222121211112112111212122211222112112211121112211222222211112212111111111111111111111111", "positions_angstrom": [[9.354, 1.144, 11.355], [3.683, 8.117, 14.254], [9.562, 9.841, 6.75], [2.429, 9.315, 18.46], [8.583, 8.67, 6.142], [7.051, 2.153, 16.086], [8.418, 5.663, 12.455], [3.155, 3.699, 8.306], [9.185, 4.072, 6.046], [5.13, 5.592, 13.27], [3.129, 0.166, 10.371], [10.327, 10.338, 11.44], [8.006, 8.015, 9.824], [2.905, 9.26, 8.038], [3.931, 8.155, 10.193], [6.534, 2.78, 10.716], [2.863, 9.248, 9.647], [1.441, 1.63, 7.741], [7.373, 2.01, 6.225], [2.531, 6.176, 7.755], [7.741, 3.559, 6.676], [5.068, 5.57, 8.035], [2.299, 7.861, 5.815], [6.284, 1.317, 8.496], [3.562, 0.615, 11.882], [1.378, 2.967, 10.076], [9.376, 8.854, 9.599], [4.164, 2.13, 11.717], [9.218, 6.393, 18.444], [8.574, 0.166, 7.767], [8.031, 6.421, 13.819], [7.752, 3.458, 8.332], [3.698, 6.871, 11.134], [7.301, 2.293, 9.391], [5.597, 2.758, 12.029], [4.176, 8.999, 15.553], [7.122, 0.737, 7.24], [2.515, 6.272, 6.138], [0.587, 4.054, 7.761], [7.939, 8.008, 13.751], [4.794, 10.158, 12.352], [3.539, 5.569, 10.172], [2.121, 0.061, 5.837], [1.067, 1.28, 6.172], [9.414, 6.115, 11.26], [4.037, 5.784, 5.661], [10.129, 0.573, 5.838], [1.424, 8.717, 10.114], [3.575, 5.255, 8.59], [0.416, 9.106, 7.262], [-0.071, 4.914, 10.967], [7.108, 8.424, 6.841], [8.434, 6.453, 10.033], [5.492, 5.781, 6.475], [1.964, 9.177, 6.712], [7.183, 8.683, 11.039], [6.464, 5.931, 14.199], [1.657, 3.068, 8.477], [7.347, 8.009, 8.401], [0.721, 3.573, 11.44], [2.379, 6.947, 12.066], [6.373, 9.893, 6.682], [4.977, 6.753, 12.15], [1.666, 3.937, 12.69], [-0.016, 8.862, 10.755], [0.985, 2.749, 5.463], [1.237, 5.369, 5.59], [8.658, 1.563, 9.955], [6.233, 7.219, 6.209], [6.572, 4.59, 6.149], [0.334, 4.105, 6.16], [3.727, 4.112, 19.914], [7.456, 6.509, 20.541], [2.206, 7.956, 22.392], [0.443, 3.023, 24.208], [3.955, 6.843, 22.679], [5.701, 5.436, 22.193], [0.555, 4.278, 19.517], [4.074, 1.439, 20.448], [7.459, 0.216, 24.144], [5.778, 0.097, 20.103], [3.951, 3.027, 24.206], [0.45, 0.214, 24.15], [3.949, 1.592, 22.681], [0.418, 7.079, 16.469], [0.455, 6.84, 22.686], [9.388, 5.219, 20.118], [7.447, 3.026, 24.203], [5.736, 1.385, 18.342], [7.693, 4.091, 19.713], [0.31, 1.3, 20.57], [5.668, 9.612, 15.238], [9.197, 4.175, 23.781], [8.446, 1.207, 18.271], [5.646, 5.125, 20.069], [2.193, 0.179, 22.196], [9.104, 0.183, 20.022], [4.28, 7.909, 16.774], [7.404, 3.0, 18.001], [2.197, 4.175, 23.781], [2.102, 0.058, 20.091], [5.699, 2.707, 22.386], [3.95, 8.021, 18.876], [3.948, 5.466, 24.147], [0.445, 1.589, 22.679], [3.961, 8.275, 24.207], [7.515, 7.843, 18.979], [0.427, 6.595, 20.604], [5.7, 4.176, 23.775], [7.455, 8.275, 24.205], [5.706, 7.959, 22.384], [0.831, 2.115, 17.298], [7.259, 7.582, 16.762], [9.198, 5.435, 22.2], [2.102, 5.425, 20.081], [5.923, 9.2, 18.506], [9.208, 9.428, 23.776], [9.208, 7.957, 22.392], [0.468, 0.235, 16.846], [3.904, 5.374, 14.294], [7.539, 9.299, 20.403], [0.46, 8.272, 24.213], [2.36, 6.703, 18.602], [3.98, 2.538, 18.642], [9.775, 5.38, 16.619], [7.45, 1.591, 22.675], [5.708, 9.425, 23.776], [4.029, 9.408, 20.338], [0.825, 8.572, 13.939], [5.702, 0.183, 22.193], [7.446, 5.468, 24.153], [7.455, 6.842, 22.68], [3.952, 0.216, 24.149], [2.196, 2.703, 22.396], [9.204, 0.182, 22.189], [2.191, 5.431, 22.197], [1.155, 4.844, 15.449], [6.169, 2.016, 13.395], [4.082, 6.589, 20.533], [3.061, 10.143, 15.764], [0.449, 5.464, 24.158], [2.206, 9.425, 23.781], [7.406, 1.348, 20.606], [9.197, 2.71, 22.387], [2.378, 0.685, 12.972], [1.209, -0.039, 14.708], [8.182, 0.855, 12.431], [2.152, 1.547, 18.76], [2.758, 2.997, 16.918], [8.823, 9.205, 18.201], [9.005, 5.77, 14.884], [0.842, 2.161, 15.176], [10.168, 7.522, 11.654], [0.508, 8.253, 18.159], [7.627, 4.828, 16.904], [2.366, 3.481, 14.681], [5.723, 6.563, 18.633], [8.021, 2.122, 14.299], [5.987, 6.065, 16.59], [5.547, 3.936, 18.268], [7.221, 10.316, 16.858], [5.461, 4.288, 12.435], [6.702, 9.557, 12.954], [9.706, 3.388, 17.25], [2.017, 6.936, 14.058], [8.263, 0.218, 14.869], [0.345, 9.418, 19.975], [10.153, 2.429, 11.955]]}, "run_times": ["melt and quench of 2 cells with the learned potential PET-MAD, 64 runs (168 atoms): 2,161 to 6,933 s each on 4 vCPUs (AMD EPYC, Intel Xeon).", "r²SCAN relaxation, 127 runs (168 atoms): 713 to 6,654 s each on 16 vCPUs (AMD EPYC, Intel Xeon).", "HSE06 single point, 4 runs (168 atoms): 959 to 1,657 s each on 16 vCPUs (AMD EPYC, Intel Xeon).", "r²SCAN relaxation, with no result as it passed its time limit: 21,604 s on 16 vCPUs (Intel Xeon)."]}